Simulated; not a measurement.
{"formula": "Pb2Te2O7", "space_group": "Cm", "property": "spin–orbit splittings at the band edges", "method": {"name": "r²SCAN with spin–orbit coupling", "program": "dft", "known_error": "In our tests on 11 semiconductors with no atom heavier than tellurium, r²SCAN's split-off energies were typically 5% under the measured ones (in Carrier and Wei, arXiv:cond-mat/0403409), while its gaps are usually too narrow, and its spin splittings have had only one test against measurement (Sakano et al., arXiv:1205.3005)."}, "notes": ["The bands, and so the gap, were made self-consistent with spin–orbit coupling, with no atom moved.", "Coordinates of k are in the reciprocal axes of the conventional cell.", "The remaining notes are on the crystal's structure and ground state.", "The gap in r²SCAN is typically 20 to 30% too narrow, by our tests.", "With spin–orbit coupling a gap in r²SCAN is usually too narrow, so it needn't be nearer the real one than the gap without."], "values": {"r²SCAN_gap_without_the_coupling_eV": 2.69, "r²SCAN_gap_with_the_coupling_eV": 2.52, "valence_top_at": "near k = (0.15, 0.04, −0.44)", "conduction_bottom_at": "near k = (0.66, 0.01, −0.07)", "valence_spin_splitting_meV": 3, "conduction_spin_splitting_meV": 140}, "structure": {"cell": {"a": 7.771, "b": 9.103, "c": 5.343, "beta": 92.16}, "sites": [["Pb", "4b", 0, 0.2142, 0], ["Te", "2a", 0.2126, 0, 0.4557], ["Te", "2a", 0.6749, 0, 0.5465], ["O", "2a", 0.1121, 0, 0.7671], ["O", "2a", 0.4363, 0, 0.6561], ["O", "2a", 0.9878, 0, 0.2876], ["O", "4b", 0.237, 0.3475, 0.7601], ["O", "4b", 0.272, 0.1699, 0.291]], "relaxed_in": "r²SCAN", "starting_structure": "a calculated one from the Alexandria database"}, "ground_state": {"method": "r²SCAN", "program": "dft", "energy_above_hull_meV_per_atom": 76, "magnetic_order": "none"}, "notes_on_the_results": {"notes": ["Without the coupling, neither edge is a threefold level that lies clear of the other bands, so no split-off energy is given.", "Spins at the valence edge: the band's two branches lie 3.0 meV apart. The edge lies 0.145 Å⁻¹ from the zone-boundary point k = (0, 0, 0.5), where time reversal makes them meet, and 5.8 meV higher than the band there. That is more than the splitting, so the edge has been moved by something else, and no linear coefficient describes it.", "Spins at the conduction edge: the band's two branches lie 138 meV apart, with their spins along [0 1 0]. The edge is a valley away from the k-points at which time reversal makes them meet, so it has no linear coefficient. Of such points the band comes nearest to the edge at the zone-boundary point k = (0, 1, 0), 169 meV higher, near which its branches part by 2αk, with α of 0.41 eV Å roughly across [1 0 −3] and next to nothing along it."]}, "run_times": {"this_property": ["r²SCAN+SOC single point with band energies (11 atoms, 48 k-points, with a search for the band edges over many further k-points): 24 s on 16 vCPUs (AMD EPYC)."]}}